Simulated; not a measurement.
{"formula": "Li3AlF6", "space_group": "Pna2_1", "property": "band gap", "method": {"name": "HSE06, without phonons or spin–orbit coupling, but for the values that name the coupling", "program": "dft"}, "structure": {"cell": {"a": 9.433, "b": 8.188, "c": 4.853}, "sites": [["Li", "4a", 0.1041, 0.0474, 0], ["Li", "4a", 0.1253, 0.6452, 0.4892], ["Li", "4a", 0.1464, 0.4517, 0.994], ["Al", "4a", 0.1285, 0.2597, 0.496], ["F", "4a", 0.0127, 0.4101, 0.6645], ["F", "4a", 0.0241, 0.257, 0.1847], ["F", "4a", 0.0279, 0.0971, 0.6445], ["F", "4a", 0.2255, 0.4334, 0.356], ["F", "4a", 0.237, 0.2659, 0.8009], ["F", "4a", 0.2458, 0.1173, 0.3221]], "relaxed_in": "r²SCAN", "starting_structure": "a calculated one from the Materials Project"}, "values": {"band_gap_eV": 10.7, "gap_type": "direct", "valence_top_at": "Γ", "conduction_bottom_at": "Γ", "least_direct_gap_eV": 10.7, "band_gap_with_spin_orbit_eV": 10.7}, "ground_state": {"method": "r²SCAN", "program": "dft", "energy_above_hull_meV_per_atom": 0, "band_gap_eV": 9.29, "magnetic_order": "none"}, "notes_on_the_results": {"notes": ["Spin–orbit coupling doesn't change the gap in r²SCAN on this structure, and so is taken not to change HSE06's."], "on_the_method": {"known_error": "In our tests on 19 halides to which it gave over 6 eV, HSE06 was 2 eV narrower than the measured gap on average."}}, "run_times": {"this_property": ["HSE06 single point with band energies (40 atoms, 16 k-points, bands at 4 k-points): 41 s on 16 vCPUs (AMD EPYC).", "r²SCAN+SOC single point with band energies (40 atoms, 45 k-points, with a search for the band edges over many further k-points): 2.1 min on 16 vCPUs (AMD EPYC).", "Together these used 45 vCPU-minutes.", "Of these, the runs added for a study of the band edges with spin–orbit coupling (methods run: r²SCAN+SOC) used 34 vCPU-minutes.", "A calculation may also rest on runs that weren't added for it."]}}